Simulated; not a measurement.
{"formula": "CuHF3", "space_group": "P2_1/c", "property": "magnetic ordering temperature, exchange couplings and magnons", "method": {"name": "r²SCAN+U (U = 3 eV on Cu) fit to collinear orders' energies, with a classical Monte Carlo", "program": "The DFT code and UppASD 6.0.2", "known_error": "Our tests had too few crystals with such spins to give its error."}, "notes": ["The couplings are from the energies of collinear orders, with the relaxed crystal held. 14 runs were made, in cells of up to 40 atoms. The k-meshes have 24 to 48 points.", "The Curie–Weiss temperature is much rougher than an ordering temperature, and can have the wrong sign where couplings compete.", "With the same couplings, quantum spins S would have mean-field and Curie–Weiss temperatures (S + 1)/S times as large as these classical ones.", "With a U the couplings and magnons may still be too strong. Classical spins order too low, which can hide that in the temperature.", "The remaining notes are on the crystal's structure and ground state.", "In our tests on five chlorides and bromides, the gap in r²SCAN with a U was up to 1.5 eV too narrow. We have tested no fluoride, whose gap may be several eV too narrow.", "r²SCAN+U can choose the wrong magnetic order, or give one to a crystal that really has none."], "caution": "Some of these results are doubtful; see the notes after them.", "values": {"neel_temperature_K": null}, "structure": {"cell": {"a": 5.361, "b": 5.568, "c": 6.935, "beta": 92.93}, "sites": [["Cu", "4e", 0.1039, 0.242, 0.0958], ["H", "4e", 0.4094, 0.7321, 0.4021], ["F", "4e", 0.0926, 0.1031, 0.3469], ["F", "4e", 0.2248, 0.615, 0.4627], ["F", "4e", 0.4463, 0.1668, 0.6514]], "relaxed_in": "r²SCAN+U (U = 3 eV on Cu)", "starting_structure": "a calculated one from the Alexandria database"}, "ground_state": {"method": "r²SCAN+U", "program": "dft", "energy_above_hull_meV_per_atom": 22, "magnetic_order": "antiferromagnetic"}, "notes_on_the_results": {"notes": ["Without a U, this fit gave KCuF₃ five times its measured temperature, so with spins on Cu none of the figures below is given as a value.", "They are fitted to E = −Σ J e·e over pairs of unit vectors, so a positive J favours parallel spins. There are 7 couplings, out to 5.4 Å, which take in those of longer bonds. Of the couplings, 3 are too small to tell from none, and taken as none. The fit misses the energies by 0.05 meV per spin, where those energies span 9.7 meV per spin. The spins are Cu 1.0 μB, by the orders' net moments.", "The chief couplings in meV, each with the first atom's number of such neighbours and how their spins lie: Cu–Cu +0.21 (1 at 3.18 Å, opposed), −4.38 (2 at 3.47 Å, opposed), +0.38 (2 at 3.72 Å, parallel), +0.08 (2 at 5.36 Å, parallel).", "All of one atom's couplings add up to: Cu +9.49 meV. In such a sum each counts as positive where it favours this order. In the model, parallel spins lie 8.6 meV per spin above this order, with the structure held.", "In the model this order is stable against every small turn, so no spiral, canting or other order lies lower.", "In a classical Monte Carlo (UppASD) it orders at 12 K, against 37 K in mean field. In one direction its order has next to no stiffness, since its layers or chains are hardly coupled or since couplings cancel, and a lone layer or chain of such spins never quite orders. So the Monte Carlo's figure is only an estimate: the temperature at which the order spreads across the finite sample that was simulated, or across one of its layers. Whether and where the real crystal orders would depend on its anisotropy and on quantum fluctuations, which are left out. The Curie–Weiss temperature is −30 K for these classical spins.", "Magnons, by UppASD's linear spin-wave theory without anisotropy: their band is 21 meV wide, and long waves travel at 9.0 km/s in the fastest direction and 1.8 in the slowest."]}, "run_times": {"this_property": ["r²SCAN+U single point, 3 runs (20 atoms, 48 k-points, spin-polarised): 13 to 33 s each on 4 vCPUs, summing to 64 s.", "r²SCAN+U single point, 11 runs (spin-polarised): from 9 s to 31 s (both of those: 40 atoms, 24 k-points) on 16 vCPUs, summing to 3.0 min.", "UppASD, classical Heisenberg Monte Carlo temperature scan with the model's ground state and spin waves (4 spins and 14 couplings per cell, supercells of some thousands of spins): 25 s on 16 vCPUs (AMD EPYC).", "Together these used 58 vCPU-minutes."]}}